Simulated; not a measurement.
{"formula": "Ca10(AsO4)6S", "space_group": "P-3", "property": "band gap under pressure", "method": {"name": "r²SCAN, from cells of slightly less and more volume with the shape and atoms relaxed, at 0 K", "program": "dft", "known_error": "In our tests of r²SCAN on nine mostly stiff crystals without moments, the gap's dE/d ln V was on average 1.0 eV from the measured one and its dE/dP 7 meV per GPa, though a soft crystal's error per GPa can be many times that."}, "notes": ["The remaining notes are on the crystal's structure and ground state.", "The gap in r²SCAN is typically 20 to 30% too narrow, by our tests."], "values": {"gap_slope_with_pressure_meV_per_GPa": 57.7, "gap_slope_with_log_volume_eV": -4.78, "least_direct_gap_slope_with_log_volume_eV": -4.83, "hydrostatic_bulk_modulus_GPa": 82.9}, "structure": {"cell": {"a": 9.72, "c": 6.968}, "sites": [["Ca", "2d", "1/3", "2/3", 0.0007], ["Ca", "2d", "1/3", "2/3", 0.5165], ["Ca", "6g", 0.017, 0.2576, 0.7466], ["As", "6g", 0.0246, 0.3986, 0.2511], ["O", "6g", 0.0695, 0.2911, 0.4031], ["O", "6g", 0.1019, 0.3989, 0.0352], ["O", "6g", 0.1154, 0.5936, 0.3126], ["O", "6g", 0.1751, 0.689, 0.7493], ["S", "1a", 0, 0, 0]], "relaxed_in": "r²SCAN", "starting_structure": "a guess, made by putting other elements into another crystal's structure, and relaxing or resizing it with learned potentials"}, "ground_state": {"method": "r²SCAN", "program": "dft", "energy_above_hull_meV_per_atom": 0, "band_gap_eV": 3.62, "magnetic_order": "none"}, "notes_on_the_results": {"notes": ["With 2% less and more volume (steps of 0.02 in ln V), and the shape and atoms relaxed, the pressure changes by +1.74 and −1.58 GPa, which is a bulk modulus of 82.9 GPa. Each 1% of volume changes a by 0.37% and c by 0.26%.", "The r²SCAN gap changes by +94 meV when squeezed and by −97 meV when stretched, so dE/d ln V is −4.78 eV and dE/dP is 57.7 meV per GPa.", "The least direct gap changes by +95 meV when squeezed and by −98 meV when stretched, so its dE/d ln V is −4.83 eV and its dE/dP is 58.2 meV per GPa."]}, "run_times": {"this_property": ["r²SCAN relaxation in a fixed cell, 7 runs (41 atoms, 72 k-points): from 25 s to 55 s (both of those: 4 steps) on 16 vCPUs (AMD EPYC), summing to 4.2 min.", "r²SCAN single point with band energies, 3 runs (41 atoms, 24 k-points, bands at 26 k-points): 17 to 20 s each on 16 vCPUs (AMD EPYC), summing to 55 s.", "Together these used 81 vCPU-minutes."]}}